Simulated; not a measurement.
{"formula": "Pb9O4Br10", "space_group": "P4/n", "property": "surface energy and band edges", "of": {"face": "(1 0 0)", "terminations": ["Br, with Br at 0.29 Å and Pb at 0.71 Å beneath it as cut", "Pb, with 2 Br at 0.20 Å beneath it as cut"]}, "method": {"name": "r²SCAN+rVV10 on a slab, with HSE06 for the band edges that are marked so", "program": "dft", "known_error": "In our tests on ten faces, ionisation energies were on average 0.4 eV off in HSE06 and 0.8 in r²SCAN, and up to 1.1 and 1.7 too low (MgO), and seven faces' affinities 0.3 and 0.4 eV off on average, and up to 0.9 and 1.2; the surface energy is untested."}, "notes": ["The cut breaks 10.8 Pb–Br (2.89 to 3.48 Å) and 1.0 Pb–O (2.27 Å) bonds per nm², besides 1.0 Pb–Br (3.56 Å) contacts, for the two new faces together.", "The slab's two sides differ, so its energy and stress are their means, and any pair of numbers is in the order of the terminations.", "The slab is bare and stoichiometric. A learned potential (PET-OMat) chose its cut and starting positions, from which r²SCAN+rVV10 relaxed it, with its middle held. A reconstruction may have been missed.", "The remaining notes are on the crystal's structure and ground state.", "The gap in r²SCAN+rVV10 is typically 20 to 30% too narrow, by our tests.", "With spin–orbit coupling a gap in r²SCAN+rVV10 is usually too narrow, so it needn't be nearer the real one than the gap without."], "caution": "Some of these results are doubtful; see the notes after them.", "structure": {"origin_choice": 2, "cell": {"a": 12.263, "c": 8.308}, "sites": [["Pb", "2c", 0.25, 0.25, 0.2173], ["Pb", "8g", 0.0081, 0.6778, 0.1881], ["Pb", "8g", 0.1093, 0.6977, 0.6462], ["O", "8g", 0.1403, 0.7063, 0.3739], ["Br", "2a", 0.25, 0.75, 0], ["Br", "2c", 0.25, 0.25, 0.8821], ["Br", "8g", 0.0421, 0.1228, 0.1253], ["Br", "8g", 0.0657, 0.1283, 0.5806]], "relaxed_in": "r²SCAN+rVV10", "starting_structure": "a calculated one from the Materials Project", "slab": {"atoms": 92, "thickness_A": 24.5, "surface_cell": {"a": 8.31, "b": 12.26, "gamma": 90.0}}}, "values": {"mean_surface_energy_J_per_m2": 0.37, "ionisation_energy_eV": [6.35, 6.1], "electron_affinity_eV": [3.25, 3.0], "ionisation_energy_hse06_eV": [6.7, 6.42], "electron_affinity_hse06_eV": [3.07, 2.8], "mean_tensile_surface_stress_averaged_over_directions_N_per_m": 0.1, "outer_atoms_move_out_from_slab_middle_A": [{"Br": 0.2}, {"Pb": -0.1}]}, "ground_state": {"method": "r²SCAN+rVV10", "program": "dft", "energy_above_hull_meV_per_atom": 0, "magnetic_order": "none"}, "notes_on_the_results": {"notes": ["Relaxing moves Br atoms by up to 1.1 Å, so the values are of a face that has rearranged, and may no longer end as it was cut.", "The values leave out spin–orbit coupling, which takes the crystal's gap from 3.10 to 2.54 eV, and can move both band edges.", "Another cut of this face gives 0.4 J/m².", "The remaining notes are on the crystal's structure and ground state.", "The ground state's band edges weren't searched for again with spin–orbit coupling, so its gap with that may be too wide."]}, "run_times": {"this_property": ["The learned potential PET-OMat, first guess at the structure, which DFT may not use (46 atoms): 12 s on 4 vCPUs (AMD EPYC).", "The learned potential PET-OMat, screening and relaxations of candidate slabs, 4 runs: from 2.9 min (at most 128 atoms, 1 face) to 14 min (at most 200 atoms, 8 faces) on 16 vCPUs (AMD EPYC), summing to 28 min.", "r²SCAN+rVV10 relaxation in a fixed cell, 12 runs (cell with vacuum): from 74 s (92 atoms, 2 k-points, 10 steps) to 6.4 min (138 atoms, 2 k-points, 9 steps) on 16 vCPUs, summing to 32 min.", "r²SCAN+rVV10 single point, 26 runs: from 10 s (46 atoms, 2 k-points, cell with vacuum) to 9.1 min (138 atoms, 28 k-points, cell with vacuum) on 16 vCPUs, summing to 42 min.", "r²SCAN+rVV10 single point with band energies, 7 runs: from 13 s (46 atoms, 8 k-points, bands at 1 k-point) to 6.4 min (92 atoms, 6 k-points, bands at 17 k-points, cell with vacuum) on 16 vCPUs, summing to 26 min.", "HSE06 single point with band energies (46 atoms, 4 k-points, bands at 2 k-points): 49 s on 32 vCPUs (Intel Xeon).", "HSE06 single point, 6 runs (cell with vacuum): from 48 s (46 atoms, 2 k-points) to 7.3 min (92 atoms, 2 k-points) on 16 vCPUs, summing to 16 min.", "Together these used 39 vCPU-hours.", "These runs were for 7 cuts of its faces together."]}}